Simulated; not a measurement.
{"formula": "Cu2HgSiSe4", "space_group": "Pmn2_1", "property": "point defect", "of": {"defect": "Mg on Cu's site"}, "method": {"name": "r²SCAN supercell at one k-point, searched from several starting structures in PBEsol, corrected for its size, and set against HSE06's band edges", "program": "VASP 6.6.1, with our DFT code for the band edges and the permittivity, and pydefect 0.10.1 for the correction", "known_error": "Twenty donors' levels were 0.15 eV from measured ones on average, but the seven deeper than 0.1 eV were 0.4 off and the worst 1.4; formation energies were 0.5 eV off for Schottky and Frenkel pairs, nearly all in halides, and a like calculation of neutral oxygen vacancies was 0.8 eV off."}, "notes": ["Charges from +1 to −1 were calculated, in a supercell of 48 atoms whose images lie 9.5 Å apart. There, at one mean-value k-point, away from Γ, VASP relaxed eight defect structures with PBEsol, and then, with r²SCAN, the best at each charge that the defect held. A relaxation stops, often at its first step in the second functional, once it is predicted to gain under 4 meV more in the first or 8 meV in the second, and that gain is counted. One that runs out of steps may have up to 50 meV left. The size correction (after Kumagai and Oba) uses a static permittivity of 11.8 to 17.4 by axis, from our DFT code's perturbation theory with r²SCAN. That functional gives this crystal a direct gap of only 0.30 eV, so the permittivity is a rough one, from a coarse k-mesh that avoids the points of high symmetry.", "A DX centre isn't ruled out, since the search has missed that deep state of charge −1 in other such donors. Only the nearest neighbours are listed, so longer bonds may be left out.", "The remaining notes are on the crystal's structure and ground state.", "The ground state's two gaps alone don't show whether spin–orbit coupling has inverted the bands.", "r²SCAN puts Cu's and Ag's filled d levels too high, so such a compound's gap is typically 0.6 to 1.1 eV too narrow, and can close."], "structure": {"cell": {"a": 8.035, "b": 6.81, "c": 6.589}, "sites": [["Cu", "4b", 0.2517, 0.1738, 0], ["Hg", "2a", 0, 0.6493, 0.002], ["Si", "2a", 0, 0.3214, 0.4939], ["Se", "2a", 0, 0.2886, 0.8426], ["Se", "2a", 0, 0.6492, 0.4066], ["Se", "4b", 0.2268, 0.1574, 0.3642]], "relaxed_in": "r²SCAN", "starting_structure": "a calculated one from the Materials Project"}, "values": {"host_band_gap_eV": 1.05, "stable_charges": [1, 0], "transition_levels": [{"charges": "+1/0", "above_valence_band_eV": 1.04, "below_conduction_band_eV": 0.01, "kind": "shallow donor"}], "formation_energy_with_fermi_level_at_valence_band_top_eV": {"+1": -0.08, "0": 0.95}, "formation_energy_with_fermi_level_in_mid_gap_eV": 0.44, "growth_for_these_energies": {"favours_the_defect": "most", "chemical_potentials_from_elements_at_0_K_eV": {"Mg": -2.48, "Cu": -0.09}, "in_equilibrium_with": ["elemental Hg", "solid Mg₂SiSe₄ from the Materials Project"]}}, "ground_state": {"method": "r²SCAN", "program": "our DFT code", "energy_above_hull_meV_per_atom": 0, "magnetic_order": "none"}, "notes_on_the_results": {"notes": ["Aligned by the mean electrostatic potential, HSE06's valence-band top lies 0.58 eV below r²SCAN's, and its conduction-band bottom 0.16 eV above r²SCAN's, whose gap is 0.31 eV with the supercell's settings. These values leave out spin–orbit coupling, which narrows the ground state's gap by 0.02 eV. Unless it is said below, a deep level stays put while those edges move, so its depth changes by that edge's shift.", "The level (+1/0) is shallow: no deeper state of its electron was found by a search that began in PBEsol, and a hydrogen-like model with a calculated band mass of 0.11 free-electron masses binds it by under 0.01 eV.", "At a charge of +1, it has 4 Se at 2.54 Å, where Cu had 4 Se at 2.40 to 2.43 Å.", "With the Fermi level less than 0.08 eV above the valence-band top its energy is below zero, so it would form until it had pushed the Fermi level back."]}, "run_times": {"this_property": ["Our DFT code, HSE06 single point with band energies (16 atoms, 54 k-points, bands at 1 k-point): 3.5 min on 16 vCPUs (AMD EPYC).", "Our DFT code, r²SCAN single point with band energies (16 atoms, 54 k-points, bands at 4 k-points): 27 s on 4 vCPUs (AMD EPYC).", "Our DFT code, r²SCAN DFPT permittivity and Born charges with their ground state (16 atoms, 36 k-points): 6.0 min on 16 vCPUs (AMD EPYC).", "Our DFT code, r²SCAN DFPT Γ-point phonons with their ground state (16 atoms, 36 k-points): 62 min on 16 vCPUs (AMD EPYC).", "pydefect, finite-size charge corrections, 7 runs: 2 to 3 s each on 4 vCPUs, summing to 16 s.", "Its runs, timed or not, include those on the perfect crystal, and any on an element, but not those behind its hull of competing phases."]}}